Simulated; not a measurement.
{"material": "amorphous SiO₂/largely crystalline HfO₂ with an oxide layer of 50% Bi and 50% Ge", "family": "dipole layers between amorphous silica and largely crystalline hafnia", "design": {"dopant": "Ge", "codopant": "Bi", "share": 50}, "added_cations_1e14_per_cm2": {"Bi": 3.63, "Ge": 3.63}, "method": "Learned potentials made this structure. NEP89 quenched the two films, and PET-MAD relaxed them, and then, with every mass set to 25 u, melted the middle of the stack at 5000 K, held it at 3200 K for 4.5 ps, cooled it to 1400 K in 9 ps and then to 100 K, and relaxed it. r²SCAN at 500 eV (PAW, Γ point, dipole correction) then relaxed it for up to 12 steps, towards 0.12 eV/Å. Atoms tagged 0 stayed where the potentials put them, and those tagged 2 moved as one body. The undoped stacks' and crystalline oxides' values were calculated beforehand in the DFT code, with the same PAW files. A threshold shift is the vacuum step of a blank, which is the same stack with a layer of HfO₂, less this stack's.", "check_against_measurements": "This method missed its check: for six elements, differences between mean shifts were 0.32 V off, where 0.25 was allowed and predicting no change gives 0.44. That supports a large change's direction, and not its size. The other quantities are unchecked. No measured shift was compared for Bi. No measured shift was compared for Ge.", "limits": "There is no silicon channel, gate metal or fixed charge, and the layer was put at the interface by hand. The potentials have no explicit long-range electrostatics. PET-MAD's energies favour large dipoles more than r²SCAN's do, so it probably exaggerates differences between layers. The slab's free faces can set its gap. The melt's height is fixed by an assumed volume for each oxide, which the added thickness mostly repeats.", "note": "This is one small glass. Its step scatters from glass to glass by 0.6 to 1.2 V, depending on the layer, so only the mean of many is a prediction. A state's shares are as the DFT code divides it among the atoms, and another division would give other shares.", "zero_of_the_shifts": "The blank only adds HfO₂ to HfO₂, which should shift nothing, yet its vacuum step lies 0.26 ± 0.05 V from that of the stack with no layer, for an unknown cause. So the zero of these shifts is unsure by about that much, and those from the blank were mostly more negative than the measured ones.", "threshold_shift_of_all_cells_V": {"mean": -0.493, "standard_error": 0.067, "cells": 128, "mean_from_the_stack_with_no_layer": -0.228}, "r2SCAN": {"vacuum_step_hafnia_less_silica_eV": -0.301, "slab_gap_eV": 3.549, "highest_filled_state_shares": {"O": 0.95, "Si": 0.0, "Hf": 0.05, "Bi": 0.0, "Ge": 0.0}, "lowest_empty_state_shares": {"O": 0.41, "Si": 0.01, "Hf": 0.1, "Bi": 0.48, "Ge": 0.0}, "threshold_shift_V": -1.088, "largest_force_left_eV_per_angstrom": 0.119, "dopants": {"Bi": {"effective_coordination_number": 3.66, "oxygen_bond_angstrom": 2.2, "share_of_its_oxygens_on_Si": 0.08, "share_of_its_oxygens_on_Hf": 0.69}, "Ge": {"effective_coordination_number": 4.1, "oxygen_bond_angstrom": 1.772, "share_of_its_oxygens_on_Si": 0.0, "share_of_its_oxygens_on_Hf": 0.82}}, "Si_O_Si_bridges": 47, "oxygens_on_one_Si": 2, "O_O_bonds": 0}, "structure_from_the_learned_potentials": {"cell_angstrom": [10.5, 10.5, 29.0], "elements": "O O O Si O O Si Si O O O O O O Si O O Si Si O O O Si O O Si Si Si Si O O O Si Si O O O O O O O O O Si O Si O O O O O O Si Si Si O Si O Si O Si O O Si O Si Si O O O O O O O Hf O O O Hf O O O Hf O O O O Hf Hf Hf O Hf Hf Hf O Hf Hf O Hf O Hf Hf O O O Hf Hf O O O O O Hf O O O Hf O O O Hf Hf O Hf O Hf Hf O O O O O O O O O Hf O O O O O O O O Bi Ge O O Bi O O O O O O O Ge Bi Ge O Bi O Ge O O", "tags": "0010101110110011100001100000111101010111100011001100110001111111000011002121222112111212221121211121112122122111121222122221211111122211222212121111111111111111111111", "positions_angstrom": [[1.993, 1.491, 8.656], [4.124, 2.274, 7.259], [1.779, 9.381, 12.019], [9.264, 4.665, 5.735], [8.639, 8.936, 9.826], [5.684, 2.677, 5.228], [4.774, 10.102, 9.307], [3.826, 4.196, 10.854], [8.162, 0.933, 10.071], [8.797, 4.752, 7.289], [7.326, 8.505, 12.075], [0.954, 5.738, 9.479], [2.145, 7.383, 7.719], [10.11, 0.345, 8.411], [6.436, 5.492, 10.24], [9.893, 8.494, 12.323], [3.567, 3.62, 9.392], [0.971, 0.713, 7.648], [4.201, 2.12, 5.653], [4.209, 0.537, 5.291], [8.827, 8.846, 5.744], [4.469, 3.035, 11.777], [8.693, 10.336, 8.993], [0.707, 1.694, 6.366], [6.186, 9.282, 5.724], [2.077, 8.446, 6.486], [9.853, 7.606, 6.054], [4.667, 9.713, 6.112], [4.842, 1.513, 11.429], [4.227, 8.608, 12.784], [7.555, 4.961, 11.302], [6.592, 4.628, 8.874], [0.854, 7.152, 8.684], [8.82, 3.973, 11.068], [7.365, 2.613, 7.358], [4.921, 5.387, 10.791], [4.688, 10.034, 7.7], [3.611, 9.345, 10.166], [2.397, 4.587, 11.449], [0.73, 8.27, 9.877], [3.773, 0.572, 12.196], [10.065, 7.369, 7.68], [2.804, 2.816, 5.08], [7.881, 3.848, 8.276], [4.786, 1.156, 9.839], [7.904, 1.252, 11.634], [1.689, 9.894, 7.091], [1.978, 3.761, 7.357], [1.192, 6.762, 11.929], [6.793, 7.01, 9.913], [3.549, 8.567, 5.811], [7.71, 10.076, 7.748], [3.37, 9.519, 11.786], [1.067, 5.407, 11.083], [2.926, 2.761, 8.226], [8.186, 3.61, 5.061], [1.425, 3.113, 5.972], [6.128, 9.48, 9.903], [8.571, 9.138, 12.941], [7.718, 8.532, 17.0], [7.217, 8.448, 10.453], [8.586, 2.673, 11.997], [6.333, 1.254, 11.992], [0.748, 8.256, 11.512], [9.304, 6.249, 5.318], [7.235, 2.443, 5.736], [7.643, 9.903, 6.137], [7.726, 0.898, 5.445], [8.844, 3.493, 9.523], [10.235, 4.586, 11.489], [0.268, 4.088, 5.401], [0.856, 7.983, 5.503], [8.342, 4.788, 23.886], [9.576, 8.06, 20.264], [1.797, 3.036, 23.51], [1.886, 1.7, 15.471], [8.339, 1.289, 23.882], [0.326, 10.037, 22.125], [9.712, 8.286, 22.411], [3.933, 1.283, 20.125], [5.519, 9.703, 18.042], [0.324, 3.038, 22.123], [1.611, 10.386, 16.323], [0.902, 10.187, 19.488], [2.955, 0.196, 17.94], [3.049, 10.043, 21.927], [4.262, 8.419, 20.295], [1.798, 10.036, 23.512], [1.798, 6.535, 23.506], [7.049, 6.536, 23.514], [6.96, 4.826, 19.76], [9.02, 10.007, 16.228], [4.464, 8.288, 22.408], [2.933, 9.887, 19.867], [3.092, 8.288, 23.878], [4.965, 1.096, 17.992], [3.27, 6.688, 19.727], [2.284, 7.256, 17.955], [7.045, 3.036, 23.511], [10.49, 0.022, 14.968], [7.942, 3.07, 19.873], [8.295, 6.482, 19.771], [0.649, 1.287, 23.938], [1.875, 5.0, 19.61], [3.092, 4.786, 23.876], [9.712, 1.286, 22.411], [3.014, 3.239, 19.796], [5.901, 8.29, 23.939], [5.574, 3.035, 22.12], [3.016, 9.148, 15.565], [9.349, 1.482, 20.187], [4.841, 6.91, 18.265], [5.692, 4.747, 18.067], [3.051, 6.538, 21.922], [9.007, 3.275, 18.076], [5.577, 6.538, 22.124], [4.459, 1.286, 22.411], [0.651, 4.789, 23.936], [6.96, 7.929, 19.756], [8.3, 10.037, 21.927], [7.047, 10.037, 23.51], [9.71, 4.787, 22.411], [8.342, 8.286, 23.884], [3.53, 7.032, 16.345], [0.651, 8.284, 23.937], [0.236, 4.503, 18.55], [0.435, 8.075, 18.822], [9.197, 3.05, 15.21], [10.305, 0.945, 17.341], [8.293, 8.914, 14.509], [4.329, 4.806, 20.113], [8.299, 6.537, 21.928], [0.326, 6.536, 22.117], [5.9, 4.786, 23.935], [6.374, 2.307, 18.915], [9.48, 4.631, 20.286], [4.463, 4.786, 22.406], [5.898, 1.286, 23.937], [3.045, 3.032, 21.923], [3.091, 1.288, 23.886], [9.914, 6.348, 18.375], [8.296, 3.04, 21.926], [1.845, 8.096, 20.228], [5.578, 10.038, 22.118], [6.757, 3.803, 16.597], [4.897, 9.55, 14.608], [6.291, 8.113, 18.187], [1.159, 2.585, 19.166], [7.726, 1.025, 16.532], [7.716, 6.742, 15.635], [4.729, 1.442, 16.064], [7.154, 6.247, 17.708], [9.761, 6.2, 15.339], [1.104, 4.13, 14.091], [5.312, 7.735, 15.559], [0.164, 8.984, 17.045], [8.626, 0.24, 12.648], [0.779, 5.369, 15.278], [0.23, 2.181, 14.046], [0.102, 1.163, 19.023], [3.934, 3.096, 17.988], [3.504, 3.185, 15.728], [2.161, 6.43, 15.108], [8.15, 2.73, 16.555], [4.376, 5.204, 16.53], [1.127, 4.473, 16.787]]}, "structure_after_r2SCAN": {"cell_angstrom": [10.5, 10.5, 29.0], "elements": "O O O Si O O Si Si O O O O O O Si O O Si Si O O O Si O O Si Si Si Si O O O Si Si O O O O O O O O O Si O Si O O O O O O Si Si Si O Si O Si O Si O O Si O Si Si O O O O O O O Hf O O O Hf O O O Hf O O O O Hf Hf Hf O Hf Hf Hf O Hf Hf O Hf O Hf Hf O O O Hf Hf O O O O O Hf O O O Hf O O O Hf Hf O Hf O Hf Hf O O O O O O O O O Hf O O O O O O O O Bi Ge O O Bi O O O O O O O Ge Bi Ge O Bi O Ge O O", "tags": "0010101110110011100001100000111101010111100011001100110001111111000011002121222112111212221121211121112122122111121222122221211111122211222212121111111111111111111111", "positions_angstrom": [[1.993, 1.491, 8.656], [4.124, 2.274, 7.259], [1.828, 9.364, 12.028], [9.264, 4.665, 5.735], [8.655, 8.874, 9.764], [5.684, 2.677, 5.228], [4.791, 10.071, 9.304], [3.826, 4.13, 10.869], [8.167, 0.866, 10.09], [8.797, 4.752, 7.289], [7.337, 8.43, 11.994], [0.942, 5.726, 9.451], [2.145, 7.383, 7.719], [10.11, 0.345, 8.411], [6.432, 5.406, 10.27], [9.92, 8.363, 12.219], [3.606, 3.572, 9.392], [0.971, 0.713, 7.648], [4.201, 2.12, 5.653], [4.209, 0.537, 5.291], [8.827, 8.846, 5.744], [4.456, 2.961, 11.79], [8.702, 10.304, 8.989], [0.707, 1.694, 6.366], [6.186, 9.282, 5.724], [2.077, 8.446, 6.486], [9.853, 7.606, 6.054], [4.667, 9.713, 6.112], [4.909, 1.452, 11.459], [4.276, 8.41, 12.657], [7.517, 4.82, 11.34], [6.572, 4.568, 8.887], [0.854, 7.152, 8.684], [8.85, 3.919, 11.083], [7.365, 2.613, 7.358], [4.916, 5.329, 10.817], [4.688, 10.034, 7.7], [3.606, 9.344, 10.142], [2.369, 4.498, 11.392], [0.777, 8.276, 9.86], [3.891, 0.462, 12.233], [10.065, 7.369, 7.68], [2.804, 2.816, 5.08], [7.881, 3.848, 8.276], [4.873, 1.108, 9.867], [7.975, 1.184, 11.662], [1.689, 9.894, 7.091], [1.978, 3.761, 7.357], [1.338, 6.743, 11.87], [6.859, 6.896, 9.897], [3.549, 8.567, 5.811], [7.71, 10.076, 7.748], [3.436, 9.434, 11.782], [1.082, 5.388, 11.052], [2.926, 2.761, 8.226], [8.186, 3.61, 5.061], [1.425, 3.113, 5.972], [6.126, 9.362, 9.834], [8.605, 8.986, 12.865], [8.023, 7.856, 16.83], [7.237, 8.365, 10.382], [8.739, 2.576, 11.978], [6.41, 1.269, 12.032], [0.829, 8.222, 11.491], [9.304, 6.249, 5.318], [7.235, 2.443, 5.736], [7.643, 9.903, 6.137], [7.726, 0.898, 5.445], [8.852, 3.484, 9.518], [10.203, 4.673, 11.487], [0.268, 4.088, 5.401], [0.856, 7.983, 5.503], [8.541, 4.123, 23.728], [9.778, 7.409, 20.108], [1.997, 2.37, 23.352], [2.086, 1.084, 15.364], [8.539, 0.624, 23.723], [0.525, 9.371, 21.966], [9.912, 7.62, 22.253], [4.157, 0.613, 19.965], [5.746, 9.004, 17.765], [0.523, 2.372, 21.964], [1.822, 9.749, 16.198], [1.095, 9.533, 19.347], [3.171, -0.471, 17.809], [3.248, 9.378, 21.768], [4.451, 7.756, 20.125], [1.997, 9.371, 23.354], [1.998, 5.87, 23.347], [7.248, 5.87, 23.355], [7.178, 4.195, 19.526], [9.224, 9.413, 16.121], [4.664, 7.623, 22.25], [3.113, 9.212, 19.732], [3.292, 7.623, 23.72], [5.198, 0.405, 17.853], [3.454, 6.013, 19.569], [2.462, 6.579, 17.796], [7.244, 2.37, 23.352], [10.688, -0.606, 14.83], [8.136, 2.432, 19.723], [8.497, 5.856, 19.631], [0.849, 0.622, 23.78], [2.094, 4.324, 19.431], [3.292, 4.12, 23.718], [9.911, 0.621, 22.252], [3.232, 2.557, 19.633], [6.1, 7.625, 23.78], [5.773, 2.37, 21.962], [3.241, 8.515, 15.459], [9.543, 0.835, 20.032], [5.007, 6.218, 18.118], [5.854, 4.077, 17.902], [3.25, 5.872, 21.764], [9.199, 2.634, 17.93], [5.776, 5.873, 21.965], [4.659, 0.62, 22.252], [0.85, 4.124, 23.778], [7.156, 7.274, 19.518], [8.499, 9.371, 21.769], [7.247, 9.371, 23.352], [9.909, 4.121, 22.253], [8.542, 7.621, 23.726], [3.716, 6.381, 16.194], [0.851, 7.618, 23.778], [0.434, 3.854, 18.404], [0.632, 7.409, 18.652], [9.369, 2.379, 15.068], [10.511, 0.321, 17.203], [8.32, 8.597, 14.386], [4.54, 4.118, 19.941], [8.498, 5.871, 21.77], [0.526, 5.87, 21.958], [6.099, 4.121, 23.777], [6.564, 1.659, 18.773], [9.682, 3.975, 20.134], [4.662, 4.121, 22.248], [6.098, 0.62, 23.778], [3.245, 2.367, 21.765], [3.29, 0.623, 23.728], [10.079, 5.69, 18.218], [8.495, 2.375, 21.768], [2.029, 7.421, 20.067], [5.778, 9.372, 21.959], [6.923, 3.136, 16.438], [5.144, 9.002, 14.583], [6.492, 7.396, 17.931], [1.367, 1.928, 19.021], [7.895, 0.39, 16.476], [7.92, 6.153, 15.419], [4.926, 0.714, 15.912], [7.267, 5.62, 17.422], [9.965, 5.624, 15.13], [1.257, 3.52, 13.909], [5.528, 7.108, 15.458], [0.394, 8.368, 16.902], [8.668, 0.107, 12.639], [0.962, 4.747, 15.11], [0.43, 1.551, 13.93], [0.305, 0.515, 18.884], [4.146, 2.403, 17.799], [3.757, 2.503, 15.548], [2.349, 5.803, 14.949], [8.329, 2.091, 16.425], [4.522, 4.531, 16.361], [1.259, 3.854, 16.621]]}, "run_times": ["melt and quench of 2 cells with the learned potential PET-MAD, 64 runs (166 atoms): 2,166 to 7,622 s each on 4 vCPUs (AMD EPYC, Intel Xeon).", "r²SCAN relaxation, 128 runs (166 atoms): 136 to 1,329 s each on 16 vCPUs (AMD EPYC, Intel Xeon).", "HSE06 single point, 4 runs (166 atoms): 404 to 640 s each on 16 vCPUs (AMD EPYC, Intel Xeon)."]}